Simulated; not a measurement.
{"formula": "C10H9ClN4OS", "space_group": "P-1", "property": "effective masses", "method": {"name": "r²SCAN+rVV10 without spin–orbit coupling or phonons, as the bare bands' conductivity masses, averaged over each edge's carriers at 300 K", "program": "The DFT code and BoltzTraP2 26.3.1"}, "notes": ["A carrier's mass is the harmonic mean over directions.", "The distance to the next band is the least at one k-point, among the states within 0.1 eV of the edge.", "A density-of-states mass gives the effective density of states at 300 K, and can lie under the conductivity mass where a band isn't parabolic.", "Values are capped at 50 mₑ. A heavier mass is only rough, and the interpolation's noise can make it far too light.", "Coordinates of k are in the reciprocal axes of the conventional cell.", "The remaining notes are on the crystal's structure and ground state.", "In a crystal of molecules, the gap in r²SCAN+rVV10 was typically 35 to 45% narrower than by G₀W₀ in our tests."], "caution": "Some of these results are doubtful; see the notes after them.", "values": {"electron_mass_mₑ": 16, "electron_masses_by_direction_mₑ": {"along a": 7.8, "at 5° from the normal to the ac plane": 17, "normal to the ab plane": "over 50"}, "electron_density_of_states_mass_mₑ": 12, "effective_density_of_conduction_states_at_300_K_per_cm3": 1.1e+21, "conduction_bottom_at": "near k = (0.41, 0.53, −0.12)", "distance_to_the_next_conduction_band_eV": 0.0, "hole_mass_mₑ": 15, "hole_masses_by_direction_mₑ": {"at 3° from a": 6.0, "at 7° from the normal to the ab plane": 48, "at 13° from the normal to the ac plane": "over 50"}, "hole_density_of_states_mass_mₑ": 9.8, "effective_density_of_valence_states_at_300_K_per_cm3": 7.7e+20, "valence_top_at": "zone-boundary point k = (0.5, 0.5, 0.5)", "distance_to_the_next_valence_band_eV": 0.0}, "structure": {"cell": {"a": 6.751, "b": 7.017, "c": 11.895, "alpha": 83.33, "beta": 85.84, "gamma": 74.82}, "sites": [["C", "2i", 0.0138, 0.2019, 0.1065], ["C", "2i", 0.042, 0.3145, 0.7831], ["C", "2i", 0.0504, 0.8567, 0.1768], ["C", "2i", 0.0655, 0.2718, 0.5735], ["C", "2i", 0.0727, 0.9537, 0.8539], ["C", "2i", 0.1649, 0.2918, 0.6737], ["C", "2i", 0.2265, 0.1659, 0.0982], ["C", "2i", 0.2628, 0.8255, 0.168], ["C", "2i", 0.3522, 0.9792, 0.1289], ["C", "2i", 0.3962, 0.2508, 0.4721], ["H", "2i", 0.0295, 0.8036, 0.6021], ["H", "2i", 0.0814, 0.5493, 0.228], ["H", "2i", 0.0825, 0.6519, 0.9184], ["H", "2i", 0.1434, 0.3341, 0.8459], ["H", "2i", 0.2048, 0.1534, 0.3269], ["H", "2i", 0.2387, 0.9251, 0.8479], ["H", "2i", 0.3611, 0.68, 0.1928], ["H", "2i", 0.3867, 0.719, 0.4253], ["H", "2i", 0.5175, 0.9532, 0.1224], ["O", "2i", 0.1169, 0.7252, 0.4314], ["N", "2i", 0.1009, 0.2427, 0.3771], ["N", "2i", 0.1926, 0.2492, 0.4764], ["N", "2i", 0.3561, 0.2968, 0.6709], ["N", "2i", 0.4632, 0.2779, 0.5726], ["S", "2i", 0.453, 0.7778, 0.6449], ["Cl", "2i", 0.3388, 0.3589, 0.0495]], "relaxed_in": "r²SCAN+rVV10", "starting_structure": "a measured one from the Crystallography Open Database"}, "ground_state": {"method": "r²SCAN+rVV10", "program": "dft", "energy_above_hull_meV_per_atom": 299, "magnetic_order": "none"}, "notes_on_the_results": {"notes": ["Electrons, whose edge lies at a point near k = (0.41, 0.53, −0.12): 7.76 mₑ along a, 17.4 at 5° from the normal to the ac plane and 250 normal to the ab plane, with a harmonic mean of 15.8. Their density-of-states mass, with all bands and valleys, is 12.3 mₑ. At the edge's own wavevector, the next band lies 0.10 eV higher. Among the states within 0.1 eV of the edge, that vertical distance falls to zero.", "Holes, whose edge lies at the zone-boundary point k = (0.5, 0.5, 0.5): 5.95 mₑ at 3° from a, 48.1 at 7° from the normal to the ab plane and 72 at 13° from the normal to the ac plane, with a harmonic mean of 14.8. Their density-of-states mass, with all bands and valleys, is 9.76 mₑ. At the edge's own wavevector, the next band lies 0.19 eV lower. Among the states within 0.1 eV of the edge, that vertical distance falls to zero.", "HSE06 puts the conduction bottom at zone-boundary point k = (0.5, 0.5, 0), so the electrons' masses may differ from these.", "HSE06 puts the valence top at zone-boundary point k = (0.5, 0, 0.5), so the holes' masses may differ from these.", "The remaining notes are on the crystal's structure and ground state.", "Its volume ends 6% smaller than in the measured structure from which it began. The calculation leaves out thermal and zero-point expansion."], "on_the_method": {"known_error": "We have no test on crystals of molecules or on bands as narrow as its electrons' and holes', whose masses depend strongly on the functional, and whose real carriers often hop as small polarons."}}, "run_times": {"this_property": ["r²SCAN+rVV10 single point with band energies, 6 runs (52 atoms, 18 k-points): from 8 s (bands at 1 k-point) to 46 s (bands at 320 k-points) on 16 vCPUs (AMD EPYC), summing to 2.7 min.", "BoltzTraP2, band interpolation and Boltzmann transport (52 atoms, 8 bands, 387 irreducible k-points): 7 s on 4 vCPUs (AMD EPYC).", "Together these used 44 vCPU-minutes."]}}